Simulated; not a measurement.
{"subject": "Diffusion of one Na adatom on bare GaAs(110)", "series": ["Adatoms on bare GaAs(110), in which the adatom changes", "Na adatoms on bare faces of compounds and semiconductors, in which the substrate changes"], "substrate": "The cell has Ga₃₀As₃₀ and one adatom, in 11.98 × 11.30 Å at 90°, and is 24.0 Å high. The slab was cut from the bulk crystal, with 5 atomic layers and a bare, relaxed back. The lowest 2 are held. Its lattice constants are r²SCAN+rVV10's. The clean slab was relaxed in each semilocal method, also from one random shake, which found nothing lower by over 0.02 eV.", "method": {"r²SCAN+rVV10": "Plane-wave PAW in the DFT code, with a cutoff of 450 eV (the middle of a smooth one), 2 × 2 k-points shifted off Γ, Gaussian smearing of 0.01 eV extrapolated to zero, and a dipole correction. Spin is collinear, with a free moment. Each site and saddle is converged to 0.03 eV/Å on DFT's own forces, and each saddle's DFT curvature along its path is negative or nearly zero, unless a doubt says otherwise. Forces had an SCF tolerance of 1e-6 eV an atom, which is looser than the default. Each energy had the default, and the program's search for lower electronic states.", "rev-vdW-DF2": "Converged in the same way in the same cell, with a cutoff of 420 eV. Its points began at r²SCAN+rVV10's, and it had no search of its own for other sites or paths.", "PBEsol": "Converged in the same way in the same cell, with a cutoff of 420 eV. Its points began at r²SCAN+rVV10's, and it had no search of its own for other sites or paths.", "HSE06+D3(BJ)": "Single points on r²SCAN+rVV10's structures, at 420 eV, with the search for lower electronic states. D3 has its published weights, under which its coefficients can jump along a path, so the barriers are HSE06's without it. Only each route's highest saddle was repeated.", "search": "The learned potential PET-MAD-S v1.6.0 and then PET-OMat-S v1.0.0, corrected to this case's 74 r²SCAN+rVV10 points, proposed the structures. From 16 unlike places it found 3 sites and traced 4 paths between sites. Exchange with the surface's atoms isn't covered. Every energy here is DFT's, but which sites a saddle joins, and the stability of each point in other directions, rest on that corrected potential. One more round let routes stop at minima beneath the surface that lie above the lowest site, and gave no clearly lower route on the corrected potential.", "left_out": "The energies have no zero-point or thermal part, and no spin–orbit coupling. The cell is neutral, and the surface has no defects but those named."}, "known_errors": ["Against 87 measured barriers on flat faces, mostly of metals, r²SCAN+rVV10's median error is 26% (0.08 eV), more often too high than too low, which misses our mark of 20%. Between cases that share an adatom or a substrate and differ by over 0.1 eV, it has the right order in 169 of 186 pairs, with a mean error of 47% of the mean difference. The measurements have errors too, and those of different laboratories sometimes differ severalfold. Only 9 of them aren't on metals (Ge(001), Si(001), TiO2(110), graphene), and there the median error is 31% (0.09 eV), or 26% in PBEsol.", "Against 26 measured adsorption energies of metal atoms, nearly all on metals, r²SCAN+rVV10's median error is 26% (0.53 eV; always guessing the measured median gives 15%), and it binds too strongly in 21. That misses our mark of 10%.", "A harder search from other starts, begun on another potential, was made for 19 random cases of this sort (4 slower ones, on the less symmetric faces above all, had not ended, and may do worse). It changed 1 of 18 barriers by over 0.03 eV (+0.12 eV), and 3 more had a value in only one of the searches. Rearranged structures are only met by chance, and it met one over 0.1 eV below the usual search's lowest in 4 of those cases. In one its lowest site was 0.1 eV (3%) lower.", "Thicker or wider slabs of this sort weren't tried with an adatom."], "meanings": "An adsorption energy is from the clean slab and the free atom, and is negative where the atom binds. A barrier for hopping is the highest saddle on the lowest route that was found from the adatom's lowest site to a copy of it, less that site's energy. A structure counts as rearranged, and not as a site, if an atom of the slab has left its place, or if the adatom lies over 2 Å below where it would touch the slab from above (by covalent radii).", "doubts": ["Some of these results are doubtful; see the notes after them."], "energies_eV": {"barrier for hopping, in the easiest direction": {"r²SCAN+rVV10": 0.247, "rev-vdW-DF2": 0.224, "PBEsol": 0.056, "HSE06": 0.27}, "barrier for hopping, in any other direction": {"r²SCAN+rVV10": 0.632, "rev-vdW-DF2": 0.599, "PBEsol": 0.461, "HSE06": 0.634}, "adsorption energy": {"r²SCAN+rVV10": -1.663, "rev-vdW-DF2": -1.41, "PBEsol": -1.485, "HSE06+D3(BJ)": -1.656}}, "agreement_between_methods": ["The barrier for hopping spans 0.214 eV among these 4 methods, or 107% of their mean size.", "The adsorption energy spans 0.253 eV among these 4 methods, or 16% of their mean size.", "They agree on the sign of each energy that more than one of them gives."], "rates_per_second": {"about": "At 25, 100, 250 and 400 °C, for crossing one copy of that saddle from the site that its barrier counts from, by transition-state theory with no tunnelling or recrossing. Every method takes r²SCAN+rVV10's prefactors, which treat the adatom alone, on a held slab, as a quantum harmonic oscillator. The prefactors haven't been checked against measurements, and an error of 0.1 eV in a barrier changes a rate 49-fold at 25 °C and 5.6-fold at 400 °C.", "hopping, in the easiest direction": {"prefactor": "2.7e12, 2.7e12, 2.7e12, 2.7e12 (from vibrations of 3.1, 3.3 and 4.3 THz at the site, and 3.5 and 4.6 THz across the saddle)", "note": "The barrier is under 3 kT from 25 °C in PBEsol. The motion is then no longer by separate hops, and the rate is only a scale.", "r²SCAN+rVV10": "1.8e8, 1.3e9, 1.1e10, 3.8e10", "rev-vdW-DF2": "4.4e8, 2.6e9, 1.9e10, 5.7e10", "PBEsol": "3.1e11, 4.8e11, 7.8e11, 1.0e12", "HSE06": "7.4e7, 6.1e8, 6.8e9, 2.6e10", "fastest_over_slowest": "4.1e3, 7.8e2, 1.2e2, 40"}, "hopping, in any other direction": {"prefactor": "3.3e12, 3.3e12, 3.2e12, 3.2e12 (from vibrations of 3.1, 3.3 and 4.3 THz at the site, and 2.6 and 5.1 THz across the saddle)", "r²SCAN+rVV10": "6.8e1, 9.5e3, 2.6e6, 6.0e7", "rev-vdW-DF2": "2.4e2, 2.6e4, 5.5e6, 1.1e8", "PBEsol": "5.3e4, 1.9e6, 1.2e8, 1.1e9", "HSE06": "6.3e1, 8.9e3, 2.5e6, 5.8e7", "fastest_over_slowest": "8.4e2, 2.2e2, 46, 20"}}, "routes_in_r²SCAN+rVV10": {"barrier for hopping, in the easiest direction": "The route runs along the [1-10] chains. On the corrected potential the route has 2 moves, of 2.3 and 2.2 Å, and advances by (4.0, 0.0) Å.", "barrier for hopping, in any other direction": "The route runs across the [1-10] chains. On the corrected potential the route has 2 moves, of 2.9 and 2.9 Å, and advances by (0.0, -5.7) Å."}, "sites_and_saddles_in_r²SCAN+rVV10": {"lowest site": {"nearest_neighbours_A": "2 As at 2.96, 1 Ga at 3.03, 1 Ga at 3.57", "height_over_the_clean_slab's_outermost_atom_A": 1.27, "most_displaced_atom_of_the_slab": "Ga, by 0.43 Å", "adatom's_Bader_charge_e": 0.83, "adatom's_Hirshfeld_moment_muB": 0.14, "cell's_moment_muB": 1.0, "highest_filled_and_lowest_empty_level_at_the_sampled_k_points_from_the_vacuum_eV": {"r²SCAN+rVV10": [-3.98, -3.18], "HSE06+D3(BJ)": [-4.07, -3.02]}, "atoms_around_the_adatom_A": "Na 0.00 0.00 0.00; As -1.98 -1.75 -1.34; As 1.98 -1.75 -1.34; Ga 0.00 2.60 -1.55; Ga 0.00 -2.96 -2.01; As 0.00 1.02 -3.47; Ga -1.96 -0.44 -3.47; Ga 1.96 -0.44 -3.47"}, "saddle of the hop in the easiest direction": {"energy_over_the_lowest_site_eV": 0.247, "nearest_neighbours_A": "1 As at 2.89, 1 Ga at 3.04, 1 As at 3.21, 1 As at 3.46", "height_over_the_clean_slab's_outermost_atom_A": 0.86, "most_displaced_atom_of_the_slab": "Ga, by 0.36 Å", "adatom's_Bader_charge_e": 0.87, "adatom's_Hirshfeld_moment_muB": 0.03, "cell's_moment_muB": 1.0, "highest_filled_and_lowest_empty_level_at_the_sampled_k_points_from_the_vacuum_eV": {"r²SCAN+rVV10": [-3.65, -3.32], "HSE06+D3(BJ)": [-3.6, -3.15]}, "adatom's_rough_share_of_the_motion_along_the_path": 0.97, "atoms_around_the_adatom_A": "Na 0.00 0.00 0.00; As -1.19 -2.47 -0.92; Ga 0.88 2.29 -1.79; As 0.83 0.23 -3.09; As -1.17 3.16 -0.78; Ga -1.17 -1.21 -3.07; As 2.79 -2.38 -0.85; Ga 0.85 -3.61 -1.58; Ga -3.17 2.07 -1.55"}, "saddle of the hop in another direction": {"energy_over_the_lowest_site_eV": 0.632, "nearest_neighbours_A": "1 Ga at 2.91, 1 As at 3.00, 1 As at 3.01", "height_over_the_clean_slab's_outermost_atom_A": 1.77, "most_displaced_atom_of_the_slab": "Ga, by 0.49 Å", "adatom's_Bader_charge_e": 0.89, "adatom's_Hirshfeld_moment_muB": 0.03, "cell's_moment_muB": 1.0, "highest_filled_and_lowest_empty_level_at_the_sampled_k_points_from_the_vacuum_eV": {"r²SCAN+rVV10": [-3.17, -2.76], "HSE06+D3(BJ)": [-3.14, -2.61]}, "adatom's_rough_share_of_the_motion_along_the_path": 0.84, "atoms_around_the_adatom_A": "Na 0.00 0.00 0.00; Ga 0.00 0.48 -2.87; As -2.01 1.39 -1.75; As 2.01 1.39 -1.75; As 0.00 -1.61 -4.05; Ga -4.01 0.25 -2.44; Ga 4.02 0.25 -2.45"}, "other site 1": {"energy_over_the_lowest_site_eV": 0.222, "nearest_neighbours_A": "1 As at 2.86, 1 As at 3.05, 1 Ga at 3.20, 1 Ga at 3.23, 1 Ga at 3.37", "height_over_the_clean_slab's_outermost_atom_A": 0.82, "most_displaced_atom_of_the_slab": "Ga, by 0.14 Å", "adatom's_Bader_charge_e": 0.86, "adatom's_Hirshfeld_moment_muB": 0.03, "cell's_moment_muB": 1.0, "highest_filled_and_lowest_empty_level_at_the_sampled_k_points_from_the_vacuum_eV": {"r²SCAN+rVV10": [-3.58, -3.32]}, "atoms_around_the_adatom_A": "Na 0.00 0.00 0.00; As -0.02 -2.72 -0.89; As -0.03 2.95 -0.75; Ga 2.02 1.92 -1.57; Ga -2.07 1.91 -1.57; Ga -0.02 -1.45 -3.04; As 1.97 0.00 -3.05; As -2.02 0.00 -3.05"}}, "clean_surface": {"band_edges_on_a_Γ_centred_2x2_mesh_from_the_vacuum_eV": {"r²SCAN+rVV10": [-5.17, -4.16], "HSE06+D3(BJ)": [-5.33, -4.0]}, "the_same_at_the_k_points_of_the_adatom's_runs,_which_can_miss_the_edges": {"r²SCAN+rVV10": [-5.54, -3.85], "HSE06+D3(BJ)": [-5.7, -3.67]}}, "free_atom": {"moment_muB": {"r²SCAN+rVV10": 1.0, "rev-vdW-DF2": 1.0, "PBEsol": 1.0, "HSE06+D3(BJ)": 1.0}}, "notes_on_the_results": {"doubts": ["The search in r²SCAN+rVV10 ended with a site or path that DFT hadn't converged and that might change a barrier."]}, "run_times": ["r²SCAN+rVV10 relaxation of a clean slab (60 atoms): 88 s on 16 vCPUs (AMD EPYC).", "search for sites and paths on the learned potential PET-MAD-S v1.6.0 (61 atoms): 157 s on 8 vCPUs (AMD EPYC).", "r²SCAN+rVV10 single points that steer the search in the DFT code, 8 runs (61 atoms): 11 to 19 s each on one H100.", "search for sites and paths on the learned potential PET-OMat-S v1.0.0, corrected to the DFT points so far, 7 runs (61 atoms): 75 to 252 s each on 8 vCPUs (AMD EPYC, Intel Xeon).", "r²SCAN+rVV10 points that settle a minimum, and its search for lower states, in the DFT code, 4 runs (61 atoms): 27 to 60 s each on one H100.", "r²SCAN+rVV10 points that settle a saddle, and its search for lower states, in the DFT code, 5 runs (61 atoms): 40 to 77 s each on one H100.", "r²SCAN+rVV10 single point of a clean slab, with the search for lower states, in the DFT code (60 atoms): 107 s on 16 vCPUs (AMD EPYC).", "r²SCAN+rVV10 states of a free atom in the DFT code (1 atoms): 26 s on 8 vCPUs (AMD EPYC).", "r²SCAN+rVV10 single point of a clean slab, for its band edges, in the DFT code (60 atoms): 7 s on one H200.", "r²SCAN+rVV10 single points for the adatom's vibrations in the DFT code, 3 runs (61 atoms): 22 to 29 s each on one H100.", "rev-vdW-DF2 relaxation of a clean slab, 2 runs (60 atoms): 38 to 86 s each on 16 vCPUs (AMD EPYC, Intel Xeon).", "rev-vdW-DF2 single point of a clean slab, with the search for lower states, in the DFT code (60 atoms): 60 s on 16 vCPUs (AMD EPYC).", "rev-vdW-DF2 states of a free atom in the DFT code (1 atoms): 87 s on 8 vCPUs (Intel Xeon).", "rev-vdW-DF2 points that settle a saddle, and its search for lower states, in the DFT code, 3 runs (61 atoms): 27 to 32 s each on one H100.", "rev-vdW-DF2 points that settle a minimum, and its search for lower states, in the DFT code, 2 runs (61 atoms): 25 to 28 s each on one H100.", "PBEsol relaxation of a clean slab, 2 runs (60 atoms): 19 to 67 s each on 16 vCPUs (AMD EPYC, Intel Xeon).", "PBEsol single point of a clean slab, with the search for lower states, in the DFT code (60 atoms): 86 s on 16 vCPUs (Intel Xeon).", "PBEsol states of a free atom in the DFT code (1 atoms): 9 s on 8 vCPUs (AMD EPYC).", "PBEsol points that settle a saddle, and its search for lower states, in the DFT code, 3 runs (61 atoms): 23 to 27 s each on one H100.", "PBEsol points that settle a minimum, and its search for lower states, in the DFT code, 2 runs (61 atoms): 26 to 33 s each on one H100.", "HSE06+D3(BJ) single point of a clean slab, with the search for lower states, in the DFT code (60 atoms): 33 s on one H200.", "HSE06+D3(BJ) states of a free atom in the DFT code (1 atoms): 36 s on 8 vCPUs (AMD EPYC).", "HSE06+D3(BJ) single point of a clean slab, for its band edges, in the DFT code (60 atoms): 12 s on one H200.", "HSE06+D3(BJ) single points, with the search for lower states, in the DFT code (61 atoms): 91 s on one H100."]}